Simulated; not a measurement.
{"formula": "Y3Ni4Sn2", "space_group": "C2/m", "property": "optical response and colour of a metal", "method": {"name": "r²SCAN", "program": "dft", "known_error": "In our tests on 21 metals, its reflectance near 633 nm missed the measured one by 4 percentage points in the median, but by 19 to 28 in copper, TiN and AuAl₂, and in an earlier test by 38 in VN."}, "notes": ["The spectrum is that of independent particles, without local fields or spin–orbit coupling. The free electrons' damping isn't calculated, but taken as 0.1 eV. The transitions between bands are smeared by 0.1 eV, and their lifetimes, which would smooth peaks and dips, are left out.", "A reflectance is a flat surface's at normal incidence, and the colour is that of its mirror reflection in daylight. They and ε are means over polarisations. The film is free-standing and has that mean ε, and the sunlight is AM1.5G. The sphere is far smaller than the wavelength, and a value for a range is a mean over photon energy.", "The lowest plasmon is taken as the first energy at which ε₁ rises through zero with an ε₂ under 2, or under 5 if that zero is sharp. The strongest peak of energy loss can lie far higher. Over 8 eV ε₁ often grazes zero, so the plasmon can be many eV wide, and another zero could have counted. Its energy hasn't been tested against measurement."], "values": {"unscreened_plasma_energy_of_free_electrons_eV": 3.07, "least_unscreened_plasma_energy_over_polarisations_eV": 2.46, "polarisation_of_plasmon_and_onset": "in the direction in which the crystal conducts best", "lowest_plasmon_eV": 13.75, "interband_onset_eV": null, "reflectance_percent": {"450 nm": 45, "550 nm": 52, "633 nm": 55, "650 nm": 55}, "permittivity_at_633_nm": {"ε1": -3.4, "ε2": 17}, "interband_ε2": {"0.5 eV": 89, "0.75 eV": 46, "1 eV": 28, "1.25 eV": 22, "1.5 eV": 20, "2 eV": 16, "3 eV": 9.5, "5 eV": 7.7}, "plasmonic_quality_−ε1/ε2_at_633_nm": 0.2, "colour_CIELAB": {"L*": 77, "a*": 1, "b*": 7, "C*": 7}, "sunlight_absorbed_by_an_opaque_piece_percent": 43, "daylight_through_a_10_nm_film_percent": 31, "width_of_hyperbolic_range_eV": 0.0, "absorption_of_a_small_sphere_in_water_um2_per_um3": {"400 to 700 nm": 21, "700 to 1350 nm": 6.4}, "mean_interband_ε2_from_800_to_2500_nm": 36}, "structure": {"cell": {"a": 9.851, "b": 4.242, "c": 8.378, "beta": 95.9}, "sites": [["Y", "2a", 0, 0, 0], ["Y", "4i", 0.3712, 0, 0.6172], ["Ni", "4i", 0.0764, 0, 0.6215], ["Ni", "4i", 0.2665, 0, 0.9172], ["Sn", "4i", 0.3274, 0, 0.2197]], "relaxed_in": "r²SCAN", "starting_structure": "a calculated one from the Alexandria database"}, "ground_state": {"method": "r²SCAN", "program": "dft", "energy_above_hull_meV_per_atom": 76, "magnetic_order": "none"}, "notes_on_the_results": {"notes": ["The free electrons' plasma energy is 3.07 eV (3.9 along b, 2.6 at 40° from c and 2.5 at 46° from a). The plasmon is given for light polarised in the direction in which the crystal conducts best. That polarisation's ε₁ first rises through zero at 3.28 eV, but with an ε₂ of 8.4 that is too damped to count as a plasmon. The lowest zero that is sharp, or has little loss, is the plasmon at 13.75 eV.", "For light polarised in the direction in which the crystal conducts best, the ε₂ of the transitions between bands is already over 1 at 0.3 eV, the lowest energy that is looked at, so no onset is given. A clear window, in which it stays under 1 just above the plasmon, is looked for only where the plasmon lies under 5 eV.", "At 633 nm, depending on the polarisation, the reflectance runs from 53 to 56%, a contrast of 4 points by the unrounded values.", "The absorption of a small sphere of it in water has no strong, clear peak between 0.5 and 5 eV, but rises to 61 μm² per μm³ by 5 eV. The sphere's plasmon needs ε₁ near −3.5 and a small ε₂.", "From 3.07 eV to 5.04 eV, ε₁ is negative for one polarisation and positive for another, and that is the widest of several such stretches. But to count as hyperbolic it has to be larger in size than ε₂ in both, and no such range is 0.05 eV wide. Within that stretch it comes nearest at 3.92 eV, where ε is −1.1 + 8.1i at 33° from a and 1.6 + 7.6i along b."]}, "run_times": {"this_property": ["r²SCAN single point with independent-particle optics (9 atoms, 360 k-points, 154 bands, k·p interpolation between the k-points): 5.7 min on 4 vCPUs (Intel Xeon)."]}}